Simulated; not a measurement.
{"formula": "Tl2O", "space_group": "R-3m", "property": "dielectric response", "method": {"name": "r²SCAN perturbation theory for the field, and r²SCAN+rVV10 finite displacements for the vibrations, at 0 K", "program": "dft", "known_error": "In our tests against measurements, in r²SCAN, electronic permittivities of main-group and closed-shell compounds were typically 4% too high (65 crystals), and static ones from 20 to 40 were 16% off (20, mostly measured at room temperature)."}, "notes": ["In our tests on crystals that have gaps under 1.5 eV and no Pb or Bi, the electronic permittivity was up to 40% off.", "The indices and the reflectance, at normal incidence, hold well below the gap and above the vibrations, and the polarisability is by Clausius and Mossotti's relation. A single permittivity is a mean over directions, and the single index and the reflectance follow from the mean electronic permittivity. The principal indices are listed lowest first, and the birefringence is their spread.", "Tensors have x along a and y in the plane of a and b, and a Born tensor is that of the atom at its site's listed position, with a row for each direction of the field. An element's sites are numbered in the structure's order.", "The listed frequencies are harmonic, at Γ and transverse, with each degenerate set given once. Stability away from Γ wasn't calculated.", "The values leave out spin–orbit coupling.", "The remaining notes are on the crystal's structure and ground state.", "With spin–orbit coupling a gap in r²SCAN+rVV10 is usually too narrow, so it needn't be nearer the real one than the gap without."], "caution": "Some of these results are doubtful; see the notes after them.", "structure": {"cell": {"a": 3.502, "c": 38.315}, "sites": [["Tl", "6c", 0, 0, 0.1225], ["Tl", "6c", 0, 0, 0.2897], ["O", "6c", 0, 0, 0.4165]], "relaxed_in": "r²SCAN+rVV10", "starting_structure": "a measured one from the Crystallography Open Database"}, "values": {"static_permittivity": 27.4, "electronic_permittivity": 12.4, "ionic_permittivity": 15.0, "refractive_index": 3.52, "principal_refractive_indices": [3.364, 3.602, 3.602], "birefringence": 0.238, "reflectance_below_the_gap": 0.311, "electronic_polarisability_Å3_per_formula_unit": 12.8, "static_permittivity_tensor": [[32.3, 0, 0], [0, 32.3, 0], [0, 0, 17.8]], "electronic_permittivity_tensor": [[13.0, 0, 0], [0, 13.0, 0], [0, 0, 11.3]], "born_charges_e": [{"site": "Tl1", "mean": 1.6, "tensor": [[1.51, 0, 0], [0, 1.51, 0], [0, 0, 1.77]]}, {"site": "Tl2", "mean": 1.65, "tensor": [[1.54, 0, 0], [0, 1.54, 0], [0, 0, 1.86]]}, {"site": "O", "mean": -3.25, "tensor": [[-3.05, 0, 0], [0, -3.05, 0], [0, 0, -3.64]]}], "infrared_active_frequencies_cm-1": [43, 106, 151, 310], "permittivity_that_each_adds": [0.0, 0.0, 12.9, 2.15], "other_optical_frequencies_cm-1": [17, 32, 45, 112, 155, 408], "highest_polar_longitudinal_frequency_cm-1": 389}, "ground_state": {"method": "r²SCAN+rVV10", "program": "dft", "energy_above_hull_meV_per_atom": 0, "magnetic_order": "none"}, "notes_on_the_results": {"notes": ["The least direct gap is only 0.92 eV in r²SCAN+rVV10, whose gaps are usually too narrow, so the electronic permittivity and the figures that grow with it may be too large. In our tests r²SCAN's ε∞ was 7% above measurement in GaAs, but 29% in Cu₂O, whose band edge has d states.", "Of the 15.0 that the ions add to the mean permittivity, 12.9 comes from the vibration at 151 cm⁻¹ (kinetic energy 96% O) and 2.15 from that at 310 cm⁻¹ (96% O). The polar vibrations' mean frequency, weighted by what each adds and taken over inverse squares, is 160 cm⁻¹.", "The lowest optical vibration's kinetic energy is 96% Tl, and the highest one's 96% O.", "The lowest frequency is too near zero to tell whether the crystal would distort, since for such a vibration a real one under 20 cm⁻¹ can't be told from an imaginary one.", "The structure's symmetry forbids piezoelectricity.", "The remaining notes are on the crystal's structure and ground state.", "At its size, the gap in r²SCAN+rVV10 is typically 20 to 40% too narrow, by our tests, and can be under half the real one."]}, "run_times": {"this_property": ["r²SCAN+rVV10 finite-difference Γ-point phonons with their ground state (6 atoms, 196 k-points): 17 s on 16 vCPUs (AMD EPYC).", "r²SCAN DFPT permittivity and Born charges with their ground state (6 atoms, 196 k-points, 1,323-point k-mesh for the density and further k-points of its own for the field's response): 42 s on 16 vCPUs (AMD EPYC).", "Together these used 16 vCPU-minutes."]}}